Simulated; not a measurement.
{"film": "RuSi", "face": "CsCl-type RuSi(110)", "precursor": "Ru3(CO)12", "co_reactants": ["SiH4", "H2"], "about": "A calculated cycle of thermal atomic layer deposition (ALD), in growth on one face of the film itself, so it says nothing of nucleation on another material. Its values are calculated, and use a measurement only where they say so. The precursor and the process may never have been tried, and volatility wasn't calculated. * marks an adsorbed species, (g) a gas and (s) a solid. Formulas show which atoms are joined, and no multiple bonds.", "caveat": "In rev-vdW-DF2's tests of this slab with Cl, CO and an adatom, a finer k-mesh than the energies' moved an energy of adsorption by up to 0.03 eV (1.5%), a wider cell (where the site was the same) by 0.02 eV (1.1%), and more held layers by 0.04 eV (2.2%), where the percentages are of those energies' mean size. The film is taken to be this form of the crystal, though it may grow in another, or be amorphous.", "series": ["Thermal ALD on CsCl-type RuSi(110) with SiH4 and then H2, in which the metal's precursor changes", "Thermal ALD on CsCl-type RuSi(110) from Ru3(CO)12, in which the co-reactant changes", "Thermal ALD from Ru3(CO)12 and SiH4 and then H2, in which the film or its face changes"], "conditions": "Ru3(CO)12 at 10 Pa for 2 s, then SiH4 at 100 Pa for 10 s, then H2 at 100 Pa for 10 s, each followed by 5 s in vacuum. Single Ru(CO)4 units are in equilibrium with larger molecules, which are taken to land as such units with no barrier.", "method": {"slab": "The slab was cut from the crystal at rev-vdW-DF2's lattice (a = 2.931 Å), and is 6.3 Å thick, with its lowest 50% of atoms held and Ru and Si outermost. In rev-vdW-DF2 it had the lowest surface energy of 8 endings of 5 low-index faces that aren't polar, each in its smallest cell, at chemical potentials midway between those of the film's equilibria with its two neighbouring solids.", "dft": "Plane-wave PAW DFT in our DFT code. Each adsorbed fragment and each step was calculated alone on a slab about 11 to 14 Å wide. Learned potentials proposed poses and paths, and rev-vdW-DF2 gave the structures and the adsorbates' harmonic vibrations. r²SCAN+rVV10, optB88-vdW and RPBE are single points on those. optB88-vdW is close kin to rev-vdW-DF2, so their agreement shows little. RPBE has no dispersion, and can leave a molecule unbound on those structures, which acts as a false barrier to its landing, so its kinetics means little for bulky precursors.", "network": "The steps were listed by rule: the loss of each ligand, the scissions of small fragments, chosen transfers of H and of ligands, and the ways to volatile products. A step outside that list may be faster. A metal complex or silane that any of our cycles doses is taken only in the pose in which it lands, even where a step makes it on the face. Some have a form that is lower by 0.2 to about 2 eV, so such a step can be far too slow. No step here joins C* to C2*, which can matter. ", "rates": "Harmonic transition-state theory, on the adsorbates' own modes less a saddle's lowest, with those under 50 cm⁻¹ raised to that, and ideal gases with their full entropy. There's no tunnelling, and equivalent paths count once. Diffusion and a molecule's landing in its adsorbed state are assumed to have no barrier. An atom joins or leaves a solid, with no barrier, as a bare adatom. On a flat face a lone one usually lies well above the solid, so the last ligand may leave more easily at a real step or island. A metal atom can also do so with one of the face's O, as at a kink, and in a further run with one halogen. Either can give etching, which may or may not be real. Where DFT's layers of a compound film's own elements, or of Al or Zn, gather into islands, atoms also pass straight between those and the solids, which can speed etching as well as growth, though a step's values are a lone adatom's. Other atoms first have to leave theirs.", "simulation": "Our own mean-field rate equations, with 15 sites a nm² and nothing fitted to measurements, ran from the clean face for up to 100 cycles. Residues can go on building up for thousands, so even a growth that isn't marked as still changing may later fall, or stop. By-products never return, one with a metal, Si or B but no C or H leaves no faster than its vapour pressure in that functional allows (where it isn't also a reactant, and the calculated solids and 100 Pa of O2 can make it up; RPBE's is often many powers of ten above the others', and can give false etching), and the face keeps its structure. In a cycle, residues stay on top and block the face, and a solid that their chemical potentials favour is only noted. The precursor was also run by itself, on the steps that all its cycles on this face share, and once more with its metal's carbides, nitrides, oxides and phosphides free to grow and one atomic layer of the film within reach. Any carbon of its own can also become graphite, with no barrier, in a third such run, and in no other. In those three its own O, and its N except on a nitride, are crowded as its other fragments are. No other solid has a surface of its own, so the model can miss the growth of an oxide that ends a real window. The cycles ended sooner only where they repeated exactly, or were very slow to integrate. Any others are marked as still changing if their deposit varied by over 5% plus 0.005 atoms a nm² in the last 30, unless they swing. A swing's mean can depend on the time steps. The metal and each calculated compound of the film's two elements can grow, with no barrier to nucleation or to mixing, though a bare metal atom reaches a compound only through its pure solid, and one atomic layer of the earlier film can react in each cycle, or in the whole of a reactant's run by itself. Many windows rest on that depth. Si or B that nothing takes up stays adsorbed, so its dose limits itself by assumption. Bare foreign adatoms that are under 1e-20 a site name no solid, unless the face also holds islands of them, or bare carbon chains.", "crowding": "A fragment's binding weakens as in DFT's layers of it, or of one with the same two or more atoms other than H, and steeply beyond the densest, which a small cell can make too sharp for a large ligand. Any other, and NH3, is raised by the layer's spreading pressure times its van der Waals footprint, and if it's volatile by at most its binding. Any attraction in DFT's layers is left out, unless single atoms gather into islands. A gas with a calculated vapour pressure counts as volatile above 1e-4 Pa, a sharp switch that can itself start or stop the growth. Only this cycle's own layers lend their curves, so another cycle on this face may crowd the same fragment differently. A molecule that may lie on top of the layer takes almost no room, so one that evaporates slowly can pile up past a layer. A metal complex's saddle is raised as its reactants are, and any other by the mean of its two sides. There are no hydrogen bonds between unlike species, so NH3 and H2O are hindered too much. In 5678 of our rev-vdW-DF2 calculations of a fragment or a saddle in a layer of another, made after this rule was chosen, the mean rise was 0.52 eV, and 0.80 eV by this rule, whose mean error was 0.50 eV (77% of the rises' mean size). 40% of those layers were of O, CO, Cl or F, and 75% on pure metals. A full layer can jam, since a step's products need their whole size in it, which can give a false lack of growth. Growth can be very sensitive to those sizes: making one residue 7% smaller cut one cycle's a hundredfold, and giving fragments that differ only in H their own sizes, in place of one, moved some onsets by over 200 K, in several functionals alike. The model also assumes that H crowds only H, that bare metal atoms crowd only each other, that a co-reactant's own O, N, halogen, Si, B, Al or Zn species crowd only each other (but for O beside a halide or oxide precursor), and that all the rest crowd each other. In DFT's layers those groups do crowd each other. The assumption stands in for a real layer's defects and for reactions on top of it, so the groups' amounts can add up to more than a real face holds. One further run has a single group."}, "checks_against_measurements": ["This model missed our pass mark against published processes (70% of each outcome right, and temperatures within 50 K, better than guessing their median and 75% in order). So did an earlier version, whose cases guided its changes. It ran at its own doses, on flat faces, and is fitted to no case, but wasn't built blind to any. Growth counted, self-limited or not, at any temperature that the paper tried, unless one foreign solid stayed favoured. The figures are rev-vdW-DF2's. Its new cases are too few for a pass. Of 6 processes that grew the metal, it grew it in 3, but all of those are just old cases with one more dose. In 6 that grew an oxide or a nitride, it grew no metal, but nothing else either. For 7 precursors, its temperatures of decomposition were a mean 219 K from the published ones (42% of the absolute temperature; +162 K with its sign), or 120 K (23%; +40 K) if their carbon can become graphite, against 85 K for guessing their median. Many of the published ones are only upper bounds, and one is disputed. On the old cases, which are no test of the changes, it grew the metal in 19 of the 24 that did (RPBE in 4, and rev-vdW-DF2 in 2 if every adsorbate crowds every other), and wrongly in 3 of the 11 that didn't. It was off by 78 K (16%; +58 K) in 18 lowest reported temperatures of growth, against 47 K for guessing, and by 267 K (50%; +255 K) in 8 of decomposition, or 126 K (24%; +37 K) with graphite, against 86 K. Temperatures outside 50 to 650 °C count as those ends, and without graphite 9 of the 15 precursors didn't decompose below 650 °C. Most of the processes that grew the metal burn the ligands of Ru, Rh or Ir, and none confirms the model's growth from a chloride, or of a silicide or an aluminide.", "Against the tabulated enthalpies of 26 whole reactions of 12 precursors (halides, carbonyls and RuO₄), for each molecule of precursor, the mean absolute error was 1.57 eV (47% of the mean size) in rev-vdW-DF2, 1.59 (47%) in r²SCAN+rVV10, 1.94 (57%) in optB88-vdW and 1.76 (52%) in RPBE. Every one was too far uphill in every method, so the methods' spread doesn't show this error. VASP repeated three of them in all but RPBE, and was a further 0.05 to 0.36 eV uphill (2% to 13% of the error). In rev-vdW-DF2, 93 differences between them of over 0.3 eV (5.1 on average) were 15% off, and 95% had the right sign. So rev-vdW-DF2 missed our pass mark (0.5 eV and 15%). For 3 that burn two precursors' ligands, the mean absolute error was 5.53 eV (8.9% of the mean size) in rev-vdW-DF2, 4.46 (7.1%) in r²SCAN+rVV10, 5.67 (9.1%) in optB88-vdW and 4.88 (7.8%) in RPBE. So rev-vdW-DF2 missed our pass mark (the same).", "Against 15 barriers of small molecules on Ru, Rh, Ir and NiAl, derived from measurements (three are those of functionals that match molecular beams, one of them RPBE), the mean absolute error was 0.41 eV (46% of the mean size) in rev-vdW-DF2, 0.50 (55%) in r²SCAN+rVV10, 0.35 (39%) in optB88-vdW and 0.16 (18%) in RPBE. On average rev-vdW-DF2 put the 7 from the gas 0.56 eV (77%) too low, the 5 splittings on the surface 0.29 eV (31%) too low and the 3 recombinations 0.28 eV (22%) too high. In rev-vdW-DF2, 29 differences between them of over 0.2 eV (0.87 on average) were 58% off, and 86% had the right sign. So rev-vdW-DF2 missed our pass mark (0.2 eV and 25%, with differences under 50% off and 85% right in sign). RPBE met it. Trends between faces are barely tested. No measured case had a halogen, a precursor or a large ligand, or was on Mo or a silicide.", "Against 9 binding energies of H, O and small molecules on Ru, Rh and Ir, derived from measurements, the mean absolute error was 0.33 eV (29% of the mean size) in rev-vdW-DF2, 0.49 (43%) in r²SCAN+rVV10, 0.33 (29%) in optB88-vdW and 0.29 (25%) in RPBE. In rev-vdW-DF2, all of them were too strong. RPBE's error is mostly that of NH₃ and two alkanes, which it binds too weakly or not at all. In rev-vdW-DF2, 7 differences between them of over 0.2 eV (0.61 on average) were 25% off, and 100% had the right sign. So rev-vdW-DF2 missed our pass mark (0.2 eV and 25%, with differences under 50% off and 85% right in sign). Trends between faces are barely tested. No measured case had a halogen, a precursor or a large ligand, or was on Mo or a compound."], "this_network": {"fragments": 41, "steps": {"with a saddle": 57, "with no saddle on their lowest proposed path": 2, "with an estimated top": 1}, "layers": 14}, "how_steps_are_given": "Each functional's list is the reaction energy and the barrier (electronic, in eV), and log10 of the rate constant per second at 200, 300 and 400 °C. All are for the bare face, and count from reactants that lie apart, so crowding changes them. A rate is the constant times each reactant's coverage, and a landing's is for one site at its dose's pressure. The bonds and the prefactor are rev-vdW-DF2's, and the prefactor goes with the electronic barrier at 300 °C. The lists of fastest steps rank only scissions, chosen transfers and desorption, and not additions or most other reverse steps, which may be faster.", "cycle": {"simulation": "rev-vdW-DF2's at 100 °C", "outcome": "unlimited growth, off the film's composition, with solid SiO2 favoured", "its last cycle's balance for each Ru atom, to two figures, without traces but with side reactions, which an endless supply of gas can make huge": "0.33 Ru3(CO)12(g) + 1.5 SiH4(g) → 0.5 Ru2Si3(s) + 4 CO(g) + 3 H2(g)", "route": "One closed route along that cycle's net flows, for one unit of Ru2Si3. Others run beside it, so its net reaction needn't be the balance. On balance this route takes up no H2.", "net": {"reaction": "2/3 Ru3(CO)12(g) + 3 SiH4(g) → Ru2Si3(s) + 8 CO(g) + 6 H2(g)", "electronic energy, and free energy at 200, 300 and 400 °C with each gas at 1 bar, in eV": {"rev-vdW-DF2": [2.79, -4.33, -5.68, -7.02], "r²SCAN+rVV10": [3.2, -3.92, -5.27, -6.61], "optB88-vdW": [3.24, -3.88, -5.23, -6.57], "RPBE": [2.51, -4.62, -5.96, -7.3]}, "agreement": "The functionals agree on the sign at 300 °C, where they differ by up to 0.73 eV, or 13% of its mean size.", "by_other_methods": {"about": "Enthalpy at 298 K, partly from measurement. The gases and the solid's free atoms are in each method, in Gaussians, with rev-vdW-DF2's vibrations. The atoms condense by their elements' measured enthalpies of sublimation (CRC Handbook, 2000), and a compound forms from its elements in rev-vdW-DF2. It has no spin–orbit coupling, whose lowering of a heavy atom would put deposition further downhill. No rate or simulation uses it. Against the tabulated enthalpies of 12 reductions of gaseous halides and oxides by H₂, the mean absolute error was 0.46 eV (20% of the mean size) in ωB97M-V, 0.55 (23%) in ωB97M(2) and 0.35 (15%) in CCSD(T). So ωB97M-V missed our pass mark (0.5 eV and 15%). On the 26 reactions by which the slabs' methods were checked, the mean absolute error was 0.72 eV (21% of the mean size) in ωB97M-V, 0.85 (25%) in ωB97M(2) and 0.32 (9.4%) in CCSD(T). On the 3 that burn ligands, the mean absolute error was 1.68 eV (2.7% of the mean size) in ωB97M-V, 1.68 (2.7%) in ωB97M(2) and 0.32 (2.1%) in CCSD(T) (on the 1 that gave a value). No scored case had Rh or Ir.", "enthalpy_at_25_°C_eV": {"ωB97M-V": -0.69, "ωB97M(2)": 1.41}}}, "doses": [{"dose": "Ru3(CO)12", "sum": "2/3 Ru3(CO)12(g) + 3 Si* → Ru2Si3(s) + 8 CO(g)", "steps": [{"step": "Ru3(CO)12(g) → 3 Ru(CO)4*", "times": "2/3", "rev-vdW-DF2": [-6.36, 0.0, 3.5, 3.4, 1.7], "r²SCAN+rVV10": [-6.92, 0.0, 3.5, 3.5, 3.3], "optB88-vdW": [-6.05, 0.0, 3.5, 3.4, 1.8], "RPBE": [-3.38, 0.0, -3.2, -6.9, -9.4]}, {"step": "Ru(CO)4* → Ru(CO)3* + CO*, with no saddle by assumption", "times": "2", "note": "Many starts of Ru(CO)4* fell apart as they relaxed on the learned potential PET-MAD, so the simulation lets it split and rejoin with no saddle, beside any path that has one. DFT didn't test that.", "reaction_energy_eV": {"rev-vdW-DF2": -0.4, "r²SCAN+rVV10": -0.4, "optB88-vdW": -0.38, "RPBE": -0.4}}, {"step": "Ru(CO)3* → Ru(CO)2* + CO*", "times": "2", "rev-vdW-DF2": [-0.2, 0.63, 5.8, 7.0, 7.9], "r²SCAN+rVV10": [-0.27, 0.64, 5.7, 6.9, 7.8], "optB88-vdW": [-0.19, 0.58, 6.4, 7.5, 8.3], "RPBE": [-0.26, 0.46, 7.6, 8.5, 9.2], "bonds_at_the_saddle": "Ru–C 2.52 Å", "log10_prefactor": 12.6}, {"step": "Ru(CO)2* → Ru(CO)* + CO*", "times": "2", "rev-vdW-DF2": [0.44, 0.69, 5.6, 6.9, 7.8], "r²SCAN+rVV10": [0.44, 0.71, 5.4, 6.7, 7.6], "optB88-vdW": [0.41, 0.7, 5.5, 6.8, 7.7], "RPBE": [0.29, 0.77, 4.8, 6.2, 7.2], "bonds_at_the_saddle": "Ru–C 2.29 Å", "log10_prefactor": 13.0}, {"step": "Ru(CO)* → Ru* + CO*", "times": "2", "rev-vdW-DF2": [0.25, 0.47, 7.4, 8.2, 8.8], "r²SCAN+rVV10": [0.13, 0.52, 6.9, 7.8, 8.5], "optB88-vdW": [0.26, 0.52, 6.9, 7.8, 8.5], "RPBE": [0.28, 0.7, 5.0, 6.3, 7.1], "bonds_at_the_saddle": "Ru–C 2.37 Å", "log10_prefactor": 12.4}, {"step": "CO* → CO(g)", "times": "8", "rev-vdW-DF2": [1.77, 1.77, -2.3, 0.8, 3.0], "r²SCAN+rVV10": [1.87, 1.87, -3.4, -0.1, 2.2], "optB88-vdW": [1.72, 1.72, -1.7, 1.3, 3.4], "RPBE": [1.4, 1.4, 1.7, 4.1, 5.7], "log10_prefactor": 16.4}, {"step": "Ru* → Ru(s)", "times": "2", "reaction_energy_eV": {"rev-vdW-DF2": -1.86, "r²SCAN+rVV10": -1.65, "optB88-vdW": -1.77, "RPBE": -1.63}}, {"step": "2/3 Ru(s) + Si* → 1/3 Ru2Si3(s)", "times": "3", "reaction_energy_eV": {"rev-vdW-DF2": -1.12, "r²SCAN+rVV10": -1.31, "optB88-vdW": -1.09, "RPBE": -1.26}}]}, {"dose": "SiH4", "sum": "3 SiH4(g) → 6 H2(g) + 3 Si*", "steps": [{"step": "SiH4(g) → SiH4*", "times": "3", "rev-vdW-DF2": [-1.57, 0.0, 5.2, 5.1, 5.1], "r²SCAN+rVV10": [-1.78, 0.0, 5.2, 5.1, 5.1], "optB88-vdW": [-1.37, 0.0, 5.2, 5.1, 5.1], "RPBE": [-0.94, 0.0, 5.2, 5.1, 5.1]}, {"step": "SiH4* → SiH3* + H*, with no saddle by assumption", "times": "3", "note": "Many starts of SiH4* fell apart as they relaxed on the learned potential PET-MAD, so the simulation lets it split and rejoin with no saddle, beside any path that has one. DFT didn't test that.", "reaction_energy_eV": {"rev-vdW-DF2": 0.0, "r²SCAN+rVV10": 0.05, "optB88-vdW": -0.03, "RPBE": 0.03}}, {"step": "SiH3* → SiH2* + H*", "times": "3", "rev-vdW-DF2": [0.3, 0.61, 7.8, 8.9, 9.6], "r²SCAN+rVV10": [0.36, 0.72, 6.7, 7.9, 8.8], "optB88-vdW": [0.3, 0.64, 7.5, 8.6, 9.4], "RPBE": [0.33, 0.67, 7.2, 8.4, 9.2], "bonds_at_the_saddle": "Si–H 3.53 Å", "log10_prefactor": 14.2}, {"step": "SiH2* → SiH* + H*", "times": "3", "rev-vdW-DF2": [0.11, 0.44, 9.3, 10.0, 10.5], "r²SCAN+rVV10": [0.06, 0.43, 9.4, 10.1, 10.6], "optB88-vdW": [0.2, 0.55, 8.2, 9.1, 9.7], "RPBE": [0.21, 0.57, 8.0, 9.0, 9.6], "bonds_at_the_saddle": "Si–H 3.46 Å", "log10_prefactor": 13.9}, {"step": "SiH* → Si* + H*", "times": "3", "rev-vdW-DF2": [0.17, 0.42, 9.6, 10.3, 10.8], "r²SCAN+rVV10": [0.28, 0.58, 8.0, 9.0, 9.7], "optB88-vdW": [0.19, 0.46, 9.2, 9.9, 10.5], "RPBE": [0.26, 0.51, 8.6, 9.5, 10.1], "bonds_at_the_saddle": "Si–H 2.82 Å", "log10_prefactor": 14.0}, {"step": "2 H* → H2*", "times": "6", "rev-vdW-DF2": [0.1, 0.2, 10.9, 11.2, 11.5], "r²SCAN+rVV10": [0.07, 0.17, 11.2, 11.5, 11.7], "optB88-vdW": [0.12, 0.24, 10.4, 10.8, 11.2], "RPBE": [0.05, 0.16, 11.3, 11.6, 11.8], "bonds_at_the_saddle": "H–H 1.32 Å", "log10_prefactor": 12.9}, {"step": "H2* → H2(g)", "times": "6", "rev-vdW-DF2": [0.35, 0.35, 11.5, 12.1, 12.4], "r²SCAN+rVV10": [0.48, 0.48, 10.1, 10.9, 11.4], "optB88-vdW": [0.26, 0.26, 12.5, 12.8, 13.1], "RPBE": [0.13, 0.13, 13.0, 13.1, 13.1], "log10_prefactor": 15.1}]}]}, "competing_reactions": {"fastest_steps_of_each_reactant_and_ligand": {"Ru(CO)4*": [{"step": "Ru(CO)4* → Ru(CO)3* + CO*, with no saddle by assumption", "values": "as above"}, {"step": "Ru(CO)4* → Ru(CO)3* + CO*", "note": "Its lowest proposed path had no saddle. Any further barrier is the height of a pose on that path over the lowest one.", "rev-vdW-DF2": [-0.4, 0.32, 9.9, 10.6, 11.0], "r²SCAN+rVV10": [-0.4, 0.38, 9.2, 10.0, 10.6], "optB88-vdW": [-0.38, 0.3, 10.1, 10.7, 11.2], "RPBE": [-0.4, 0.29, 10.2, 10.8, 11.2], "log10_prefactor": 13.4}, {"step": "Ru(CO)4* → Ru(CO)4(g)", "rev-vdW-DF2": [3.34, 3.34, -16.8, -10.8, -6.5], "r²SCAN+rVV10": [3.69, 3.69, -20.6, -13.9, -9.2], "optB88-vdW": [3.24, 3.24, -15.7, -9.9, -5.8], "RPBE": [1.85, 1.85, -0.9, 2.4, 4.6], "log10_prefactor": 18.6}], "SiH4*": [{"step": "SiH4* → SiH3* + H*, with no saddle by assumption", "values": "as above"}, {"step": "SiH4* → SiH3* + H*", "rev-vdW-DF2": [0.0, 0.35, 10.1, 10.7, 11.2], "r²SCAN+rVV10": [0.05, 0.44, 9.2, 9.9, 10.5], "optB88-vdW": [-0.03, 0.36, 10.1, 10.7, 11.2], "RPBE": [0.03, 0.41, 9.6, 10.3, 10.8], "bonds_at_the_saddle": "Si–H 3.26 Å", "log10_prefactor": 13.9}, {"step": "SiH4* → SiH4(g)", "rev-vdW-DF2": [1.57, 1.57, -0.4, 2.4, 4.4], "r²SCAN+rVV10": [1.78, 1.78, -2.7, 0.5, 2.8], "optB88-vdW": [1.37, 1.37, 1.7, 4.2, 5.9], "RPBE": [0.94, 0.94, 6.3, 7.9, 9.1], "log10_prefactor": 16.2}], "H2*": [{"step": "H2* → 2 H*", "rev-vdW-DF2": [-0.1, 0.09, 12.7, 12.8, 12.8], "r²SCAN+rVV10": [-0.07, 0.09, 12.7, 12.8, 12.8], "optB88-vdW": [-0.12, 0.12, 12.4, 12.5, 12.6], "RPBE": [-0.05, 0.1, 12.6, 12.7, 12.8], "bonds_at_the_saddle": "H–H 1.32 Å", "log10_prefactor": 13.6}, {"step": "H2* → H2(g)", "values": "as above"}], "CO*": [{"step": "CO* → CO(g)", "values": "as above"}, {"step": "CO* → C* + O*", "rev-vdW-DF2": [0.97, 2.82, -17.4, -12.3, -8.6], "r²SCAN+rVV10": [0.8, 2.87, -17.9, -12.6, -9.0], "optB88-vdW": [0.95, 2.78, -16.9, -11.9, -8.3], "RPBE": [1.68, 3.33, -22.9, -16.8, -12.5], "bonds_at_the_saddle": "C–O 1.84 Å", "log10_prefactor": 12.5}]}, "the_precursor_alone": {"about": "One dose and purge of the precursor on the clean face at 400 °C, in rev-vdW-DF2's simulation.", "gases_given_off_less_taken_up_per_nm2": {"CO(g)": 560000, "Ru(CO)4(g)": -140000, "Ru3(CO)12(g)": -1600}, "left_on_each_nm2": {}, "one_of_its_routes": "Ru(CO)4(g) → Ru(s) + 4 CO(g)", "steps": [{"step": "Ru(CO)4(g) → Ru(CO)4*", "rev-vdW-DF2": [-3.34, 0.0, 0.7, 2.8, 3.7], "r²SCAN+rVV10": [-3.69, 0.0, -1.1, 1.3, 2.9], "optB88-vdW": [-3.24, 0.0, 0.6, 2.7, 3.7], "RPBE": [-1.85, 0.0, 3.7, 3.7, 3.7]}, {"step": "Ru(CO)4* → Ru(CO)3* + CO*, with no saddle by assumption", "values": "as above"}, {"step": "Ru(CO)3* → Ru(CO)2* + CO*", "values": "as above"}, {"step": "Ru(CO)2* → Ru(CO)* + CO*", "values": "as above"}, {"step": "Ru(CO)* → Ru* + CO*", "values": "as above"}, {"step": "CO* → CO(g)", "times": "4", "values": "as above"}, {"step": "Ru* → Ru(s)", "values": "as above"}]}, "by_thermodynamics": {"about": "Each reactant's most favourable overall reaction by itself or with the film, whatever its rate, among the calculated solids and this network's gases, by rev-vdW-DF2's free energy at 300 °C.", "Ru3(CO)12": {"reaction": "6 RuSi(s) + Ru3(CO)12(g) → 6 SiO2(s) + 9 Ru(s) + 12 C(s)", "electronic energy, and free energy at 200, 300 and 400 °C with each gas at 1 bar, in eV": {"rev-vdW-DF2": [-27.59, -24.07, -23.39, -22.7], "r²SCAN+rVV10": [-29.82, -26.29, -25.62, -24.93], "optB88-vdW": [-29.48, -25.96, -25.29, -24.59], "RPBE": [-20.37, -16.85, -16.18, -15.48]}, "agreement": "The functionals agree on the sign at 300 °C, where they differ by up to 9.44 eV, or 42% of its mean size."}, "SiH4": {"reaction": "2 RuSi(s) + SiH4(g) → Ru2Si3(s) + 2 H2(g)", "electronic energy, and free energy at 200, 300 and 400 °C with each gas at 1 bar, in eV": {"rev-vdW-DF2": [-0.82, -1.31, -1.4, -1.49], "r²SCAN+rVV10": [-0.67, -1.16, -1.25, -1.34], "optB88-vdW": [-0.82, -1.3, -1.39, -1.49], "RPBE": [-0.56, -1.05, -1.14, -1.23]}, "agreement": "The functionals agree on the sign at 300 °C, where they differ by up to 0.26 eV, or 20% of its mean size."}, "H2": "none"}, "decomposition_in_the_gas": {"method": "Single points in Gaussian bases in our DFT code, on PBE0-D3(BJ) structures, for the single steps that a search with the learned potential OrbMol-v2 found likeliest. Saddles have transition-state theory's rates, and bonds that break without one a ceiling, from rejoining at every collision. The rates are for 10 Pa of the vapour in 100 Pa of N2, and are forward ones alone, so less is lost where the products rejoin. Surfaces, chains and routes of several steps aren't counted, and can be far faster. Against 5 measured rates of silanes' and aluminium alkyls' eliminations at high pressure, the rates were off by a mean factor of 18.1 in ωB97M-V, 19.8 in PBE0-D3(BJ) and 86.0 in r²SCAN-D4. As free-energy barriers, in ωB97M-V, 8 differences between them of over 0.2 eV (0.68 on average) were 29% off, and 100% had the right sign. So ωB97M-V missed our pass mark (tenfold, with differences under 50% off and 85% right in sign). No transition metal's rate was checked, nor the slowing at low pressure. These rates aren't in the simulation.", "Ru3(CO)12": {"fastest_at_400_°C": "Ru(CO)4 → Ru(CO)3 + CO", "log10 of a ceiling on the calculated channels' forward rate per second at 200, 300 and 400 °C": {"ωB97M-V": [-1.8, 1.8, 3.9], "PBE0-D3(BJ)": [0.5, 3.7, 4.4], "r²SCAN-D4": [1.1, 4.1, 5.3], "ωB97M(2)": [-1.0, 2.4, 4.8]}, "notes_on_the_results": {"doubts": ["The splitting of Ru3(CO)12 isn't counted as decomposition. In ωB97M-V, under 0.1% of the formula units in 10 Pa are single Ru(CO)4 at 100 °C, and 94.7% at 400 °C. The total lacks their reactions with each other, and the oligomers' own channels, but for a neutral ligand's loss."]}}, "SiH4": {"fastest_at_400_°C": "SiH4 → SiH2 + H2", "doubts": ["This molecule is one of the check's. At 837 °C and high pressure, ωB97M-V's rate for single molecules is 7.4 times too slow."], "log10 of the calculated channels' forward rate per second at 200, 300 and 400 °C": {"ωB97M-V": [-13.9, -9.4, -6.3], "PBE0-D3(BJ)": [-14.8, -10.2, -6.9], "r²SCAN-D4": [-15.2, -10.5, -7.2], "ωB97M(2)": [-14.9, -10.2, -7.0], "CCSD(T)": [-14.4, -9.8, -6.7]}}, "H2": {"fastest_at_400_°C": "H2 → 2 H", "log10 of a ceiling on the calculated channels' forward rate per second at 200, 300 and 400 °C": {"ωB97M-V": [-39.8, -31.6, -25.8], "PBE0-D3(BJ)": [-38.0, -30.1, -24.5], "r²SCAN-D4": [-39.4, -31.3, -25.6], "ωB97M(2)": [-39.8, -31.6, -25.8], "CCSD(T)": [-40.2, -31.9, -26.1]}}}}, "simulated_growth": {"about": "Simulated every 25 °C. Growth is the metal's atoms a nm² in the last cycle, and counts from 0.15. It's unlimited, as in chemical vapour deposition, if it's over 30 or if a dose of the precursor by itself still deposits over a quarter as much after 200 to 1,900 s of it, on the shared steps, which lack any traps or routes that this cycle's add. That deposit may then still be changing, by tenfold or more. What one reactant deposits otherwise is named at about that share, and etching is a net loss of the metal. Such rates assume an endless supply of gas. Self-limited growth needn't be saturated, since the cycle may clear the residues that stop a reactant by itself. A window is where growth is self-limited, the metal's share of the deposit is within 9 at.% of the film's, the precursor doesn't go on depositing with its residues, and no foreign solid is named. One is named only if it's favoured at the end of every dose (in unlimited growth, of the precursor's), among the elements and the incomplete set of compounds, nearly all binary, that were calculated. The face also has to hold over one atom a nm² of each of its foreign elements, even if only in whole ligands, so a solid may be favoured within a window too. Of several, the one that gains most for each of its atoms is named, though another may be more stable. All four functionals put every checked deposition from a halide, a carbonyl or RuO4 too far uphill, by about half of its enthalpy's mean size, so a lack of growth, or etching, may be false even where they agree.", "doubt": "Any metal from the precursor by itself grows at this compound face's rates, though it would soon cover the face, so such growth may be false. The precursor's carbon has no sink in the model's main runs, so any that stays shuts the face, and limits the growth by assumption. A lack of deposition by the precursor alone, or a window's upper end, is therefore no sign that it's stable. In the other limit, if its carbon can also become graphite with no barrier, which may be too easy, the precursor alone first goes on depositing at 100 °C in rev-vdW-DF2. Only bare C atoms and chains become graphite, so any other fragments can jam the face, and delay that by over 100 K.", "rev-vdW-DF2": {"outcomes": {"50 °C": "no growth of RuSi", "75 °C": "no growth of RuSi, with solid SiO2 favoured", "100 to 125 °C": "unlimited growth, off the film's composition, with solid SiO2 favoured", "150 to 250 °C": "unlimited growth, off the film's composition, with solid C favoured", "275 to 325 °C": "unlimited growth, off the film's composition", "350 to 550 °C": "unlimited growth, off the film's composition, with solid C favoured", "575 to 650 °C": "unlimited growth, off the film's composition"}, "°C": [100, 150, 200, 250, 300, 350, 400], "Ru in a cycle": [0.95, 20, 460, 6400, 57000, 190000, 140000], "Si in a cycle": [1.4, 30, 690, 9700, 86000, 290000, 210000], "Ru from the precursor alone, with no sink for its carbon": [0.4, 19, 460, 6400, 57000, 190000, 140000], "Ru from the precursor alone, if its residues can form solids, and its carbon graphite, with no barrier": [0.4, 19, 460, 6400, 57000, 190000, 140000], "C left in broken ligands by its first dose": [0, 0, 0, 0, 0, 0, 0], "at_75_°C_where_the_cycles_give_no_growth": {"left_on_each_nm2": {"Si*": 14, "Ru(CO)2*": 1.7, "Ru(CO)3*": 1.5, "CO*": 0.12}, "most_limiting_step": "CO* → CO(g), in the dose and purge of Ru3(CO)12. Its barrier on the bare face is 1.77 eV. Made ten times faster both ways, it raises the growth a few cycles later from 0.061 to 0.25, the most of 10 tried that pile up no residue. Over the last 20 of 200 more cycles the mean growth is 0.25 with that haste, and 0.061 without."}}, "r²SCAN+rVV10": {"outcomes": {"50 °C": "no growth of RuSi", "75 to 100 °C": "no growth of RuSi, with solid SiO2 favoured", "125 °C": "unlimited growth, off the film's composition, with solid SiO2 favoured", "150 to 275 °C": "unlimited growth, off the film's composition, with solid C favoured", "300 to 350 °C": "unlimited growth, off the film's composition", "375 to 600 °C": "unlimited growth, off the film's composition, with solid C favoured", "625 to 650 °C": "unlimited growth, off the film's composition"}, "°C": [100, 150, 200, 250, 300, 350, 400], "Ru in a cycle": [0.14, 6.4, 110, 1700, 17000, 110000, 220000], "Si in a cycle": [0.22, 9.6, 160, 2500, 25000, 170000, 330000], "Ru from the precursor alone, with no sink for its carbon": [0.064, 4.5, 110, 1700, 17000, 110000, 220000], "Ru from the precursor alone, if its residues can form solids, and its carbon graphite, with no barrier": [0.064, 4.5, 110, 1700, 17000, 110000, 220000], "C left in broken ligands by its first dose": [0, 0, 0, 0, 0, 0, 0], "at_100_°C_where_the_cycles_give_no_growth": {"left_on_each_nm2": {"Si*": 14, "Ru(CO)2*": 3.0, "Ru(CO)3*": 0.38, "CO*": 0.3}, "most_limiting_step": "CO* → CO(g), in the dose and purge of Ru3(CO)12. Its barrier on the bare face is 1.87 eV. Made ten times faster both ways, it raises the growth a few cycles later from 0.14 to 0.52, the most of 11 tried that pile up no residue. Over the last 20 of 200 more cycles the mean growth is 0.52 with that haste, and 0.14 without."}}, "optB88-vdW": {"outcomes": {"50 to 75 °C": "no growth of RuSi", "100 to 125 °C": "unlimited growth, off the film's composition, with solid SiO2 favoured", "150 to 225 °C": "unlimited growth, off the film's composition, with solid C favoured", "250 to 325 °C": "unlimited growth, off the film's composition", "350 to 525 °C": "unlimited growth, off the film's composition, with solid C favoured", "550 to 650 °C": "unlimited growth, off the film's composition"}, "°C": [100, 150, 200, 250, 300, 350, 400], "Ru in a cycle": [1.4, 29, 650, 8700, 74000, 200000, 140000], "Si in a cycle": [2.1, 43, 970, 13000, 110000, 290000, 210000], "Ru from the precursor alone, with no sink for its carbon": [0.65, 29, 650, 8700, 74000, 200000, 140000], "Ru from the precursor alone, if its residues can form solids, and its carbon graphite, with no barrier": [0.65, 29, 650, 8700, 74000, 200000, 140000], "C left in broken ligands by its first dose": [0, 0, 0, 0, 0, 0, 0], "at_75_°C_where_the_cycles_give_no_growth": {"left_on_each_nm2": {"Si*": 14, "Ru(CO)2*": 2.4, "Ru(CO)3*": 0.93, "CO*": 0.18}, "most_limiting_step": "CO* → CO(g), in the dose and purge of Ru3(CO)12. Its barrier on the bare face is 1.72 eV. Made ten times faster both ways, it raises the growth a few cycles later from 0.1 to 0.45, the most of 11 tried that pile up no residue. Over the last 20 of 200 more cycles the mean growth is 0.45 with that haste, and 0.1 without."}}, "RPBE": {"outcomes": {"50 to 650 °C": "unlimited growth, off the film's composition"}, "°C": [100, 150, 200, 250, 300, 350, 400], "Ru in a cycle": [12, 330, 5500, 53000, 150000, 140000, 140000], "Si in a cycle": [18, 490, 8300, 79000, 230000, 220000, 210000], "Ru from the precursor alone, with no sink for its carbon": [10, 330, 5500, 53000, 150000, 140000, 140000], "Ru from the precursor alone, if its residues can form solids, and its carbon graphite, with no barrier": [10, 330, 5500, 53000, 150000, 140000, 140000], "C left in broken ligands by its first dose": [0, 0, 0, 0, 0, 0, 0]}, "rev-vdW-DF2, if every adsorbate crowds every other": {"50 to 650 °C": "no growth of RuSi"}}, "one_simulated_cycle": {"about": "Cycle 22 of rev-vdW-DF2's simulation at 100 °C, on each nm². Only the largest amounts are given.", "doses": [{"dose": "Ru3(CO)12", "gases_given_off_less_taken_up": {"CO(g)": 3.7, "Ru3(CO)12(g)": -0.32}, "left_after_its_purge": {"Si*": 14, "Ru(CO)2*": 2.2, "Ru(CO)3*": 0.99, "CO*": 0.38}, "change_in_solids": {"Ru2Si3(s)": 0.15}}, {"dose": "SiH4", "gases_given_off_less_taken_up": {"H2(g)": 2.9, "SiH4(g)": -1.4, "CO(g)": 0.05}, "left_after_its_purge": {"Si*": 14, "Ru(CO)2*": 1.7, "Ru(CO)3*": 1.1, "CO*": 1.1}, "change_in_solids": {"Ru2Si3(s)": 0.2}}, {"dose": "H2", "gases_given_off_less_taken_up": {"CO(g)": 0.057, "H2(g)": -0.014, "SiH4(g)": 0.007}, "left_after_its_purge": {"Si*": 14, "CO*": 1.5, "Ru(CO)2*": 1.4, "Ru(CO)3*": 1.1}, "change_in_solids": {"Ru2Si3(s)": 0.13}}]}, "simulated_window_up_to_400_°C": {"rev-vdW-DF2": "none", "r²SCAN+rVV10": "none", "optB88-vdW": "none", "RPBE": "none", "agreement": "No functional has one.", "rev-vdW-DF2, if every adsorbate crowds every other": "none"}}